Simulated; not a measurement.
{"material": "amorphous SiO₂/largely crystalline HfO₂ with an oxide layer of 75% Ca and 25% Sc", "family": "dipole layers between amorphous silica and largely crystalline hafnia", "design": {"dopant": "Ca", "codopant": "Sc", "share": 25}, "added_cations_1e14_per_cm2": {"Ca": 5.44, "Sc": 1.81}, "method": "Learned potentials made this structure. NEP89 quenched the two films, and PET-MAD relaxed them, and then, with every mass set to 25 u, melted the middle of the stack at 5000 K, held it at 3200 K for 4.5 ps, cooled it to 1400 K in 9 ps and then to 100 K, and relaxed it. r²SCAN at 500 eV (PAW, Γ point, dipole correction) then relaxed it for up to 12 steps, towards 0.12 eV/Å. Atoms tagged 0 stayed where the potentials put them, and those tagged 2 moved as one body. The undoped stacks' and crystalline oxides' values were calculated beforehand in the DFT code, with the same PAW files. A threshold shift is the vacuum step of a blank, which is the same stack with a layer of HfO₂, less this stack's.", "check_against_measurements": "This method missed its check: for six elements, differences between mean shifts were 0.32 V off, where 0.25 was allowed and predicting no change gives 0.44. That supports a large change's direction, and not its size. The other quantities are unchecked. No measured shift was compared for Ca. Measured with Sc alone, in other stacks: −0.05 V for a whole film of its oxide, with fixed charge taken out (Adachi et al., ECS Transactions 11(4), 157, 2007).", "limits": "There is no silicon channel, gate metal or fixed charge, and the layer was put at the interface by hand. The potentials have no explicit long-range electrostatics. PET-MAD's energies favour large dipoles more than r²SCAN's do, so it probably exaggerates differences between layers. The slab's free faces can set its gap. The melt's height is fixed by an assumed volume for each oxide, which the added thickness mostly repeats.", "note": "This is one small glass. Its step scatters from glass to glass by 0.6 to 1.2 V, depending on the layer, so only the mean of many is a prediction. A state's shares are as the DFT code divides it among the atoms, and another division would give other shares.", "zero_of_the_shifts": "The blank only adds HfO₂ to HfO₂, which should shift nothing, yet its vacuum step lies 0.26 ± 0.05 V from that of the stack with no layer, for an unknown cause. So the zero of these shifts is unsure by about that much, and those from the blank were mostly more negative than the measured ones.", "threshold_shift_of_all_cells_V": {"mean": -0.64, "standard_error": 0.078, "cells": 128, "mean_from_the_stack_with_no_layer": -0.376}, "r2SCAN": {"vacuum_step_hafnia_less_silica_eV": -1.454, "slab_gap_eV": 3.903, "highest_filled_state_shares": {"O": 0.94, "Si": 0.04, "Hf": 0.0, "Ca": 0.02, "Sc": 0.0}, "lowest_empty_state_shares": {"O": 0.4, "Si": 0.0, "Hf": 0.6, "Ca": 0.0, "Sc": 0.0}, "threshold_shift_V": -0.404, "largest_force_left_eV_per_angstrom": 0.095, "dopants": {"Ca": {"effective_coordination_number": 4.38, "oxygen_bond_angstrom": 2.332, "share_of_its_oxygens_on_Si": 0.8, "share_of_its_oxygens_on_Hf": 0.25}, "Sc": {"effective_coordination_number": 4.62, "oxygen_bond_angstrom": 2.057, "share_of_its_oxygens_on_Si": 0.78, "share_of_its_oxygens_on_Hf": 0.33}}, "Si_O_Si_bridges": 38, "oxygens_on_one_Si": 20, "O_O_bonds": 0}, "structure_from_the_learned_potentials": {"cell_angstrom": [10.5, 10.5, 29.0], "elements": "O O Si O Si O O O O O Si Si O O O O O O O Si O O Si O O O O O Si O O O O Si O Si O Si O O Si O O O Si O O O Si O Si Si Si Si Si O O O O O O O O O Si Si Si Si O Si O Si Hf O O O Hf Hf O O O O O O Hf Hf O O O O O O O O O O O O O O O Hf Hf O O Hf Hf O O Hf Hf O O O Hf O O Hf Hf Hf O Hf O O O O O Hf O O Hf Hf O Hf O O O O Hf Hf O O Hf Hf O Ca Sc Ca O Ca O Ca Ca O O O Ca O O O Sc", "tags": "00010011011110000011101100110101000001010110010010111111110011111000000011221221212122212111122122222211211112222122112211212112221121111212111211111111111111111", "positions_angstrom": [[3.497, 2.172, 6.388], [4.709, 10.22, 8.715], [0.591, 2.062, 8.75], [7.432, 2.581, 9.481], [2.102, 1.363, 6.398], [1.678, 7.81, 5.29], [0.749, 1.991, 10.346], [7.198, 4.019, 13.171], [9.574, 1.588, 8.406], [8.88, 0.671, 10.63], [6.05, 3.371, 9.234], [7.55, 7.416, 11.772], [5.484, 3.882, 10.617], [1.025, 2.388, 5.733], [9.637, 4.157, 6.481], [4.038, 8.484, 5.942], [7.383, 0.137, 8.357], [5.687, 0.768, 6.548], [4.744, 8.501, 10.632], [5.123, 5.229, 11.419], [10.3, 5.844, 10.331], [10.448, 8.305, 9.023], [4.593, 10.161, 10.389], [8.51, 6.695, 12.809], [1.365, 6.654, 7.671], [8.922, 6.267, 8.102], [8.252, 7.541, 10.3], [2.281, 7.757, 9.96], [2.509, 8.99, 6.048], [1.662, 2.89, 13.05], [2.26, 10.498, 5.523], [3.274, 0.236, 10.998], [4.19, 7.248, 8.319], [8.236, 1.189, 9.225], [9.948, 6.637, 5.755], [6.011, 10.142, 7.689], [7.526, 5.428, 6.061], [3.857, 7.408, 9.892], [5.747, 3.474, 6.463], [7.086, 8.812, 12.356], [4.978, 2.168, 7.002], [0.357, 0.381, 12.515], [4.566, 4.578, 12.783], [4.911, 2.234, 8.646], [9.001, 5.64, 6.61], [9.364, 9.889, 17.494], [5.216, 6.1, 6.423], [1.629, 1.094, 7.946], [5.799, 4.458, 13.903], [0.963, 3.523, 8.11], [2.831, 0.386, 16.556], [9.528, 6.974, 9.454], [6.497, 10.295, 12.662], [0.144, 3.226, 13.424], [9.154, 8.57, 16.552], [3.85, 5.955, 10.683], [2.63, 9.902, 17.892], [0.033, 4.842, 13.222], [6.573, 4.87, 8.516], [2.074, 9.091, 7.601], [7.636, 0.79, 13.285], [5.899, 0.287, 11.201], [7.858, 5.541, 15.946], [6.356, 6.263, 11.455], [10.163, 1.303, 11.434], [6.244, 4.941, 6.909], [4.938, 7.596, 6.951], [1.471, 7.997, 8.596], [6.199, 8.6, 7.223], [1.042, 6.544, 6.072], [1.518, 5.007, 5.788], [0.704, 3.779, 6.508], [9.865, 9.96, 19.506], [3.927, 2.938, 19.618], [6.277, 6.628, 21.895], [9.777, 4.105, 21.705], [5.85, 3.548, 19.652], [8.027, 5.513, 22.187], [8.023, 9.392, 23.641], [6.588, 9.948, 17.859], [6.277, 4.104, 21.703], [5.887, 1.924, 18.507], [2.776, 6.627, 21.896], [7.888, 0.124, 20.027], [4.526, 5.514, 22.187], [1.025, 0.265, 22.173], [8.03, 6.953, 23.707], [1.199, 0.21, 20.103], [9.776, 1.384, 21.887], [7.892, 3.307, 18.911], [4.404, 0.577, 16.219], [5.905, 4.634, 17.943], [8.3, 5.582, 20.02], [4.524, 9.393, 23.644], [4.526, 6.952, 23.71], [1.373, 2.979, 19.556], [6.274, 9.356, 21.691], [4.525, 4.139, 23.656], [9.777, 6.63, 21.885], [4.524, 1.697, 23.701], [9.777, 9.359, 21.689], [6.277, 8.102, 23.277], [6.466, 7.047, 15.836], [4.599, 5.294, 20.094], [2.776, 9.354, 21.69], [9.963, 6.757, 19.357], [9.932, 3.474, 19.592], [3.346, 4.802, 17.64], [4.104, 0.105, 20.06], [1.025, 5.513, 22.186], [9.777, 8.101, 23.272], [1.027, 4.139, 23.658], [1.026, 1.696, 23.704], [9.358, 7.186, 17.416], [2.776, 8.102, 23.278], [2.775, 1.38, 21.885], [6.726, 7.016, 18.041], [4.585, 6.434, 18.179], [9.776, 2.846, 23.285], [6.276, 2.846, 23.283], [9.667, 1.547, 18.894], [7.88, 5.256, 17.905], [8.025, 4.139, 23.659], [9.907, 4.827, 18.133], [2.774, 4.103, 21.702], [5.671, 3.242, 14.944], [10.142, 8.499, 15.301], [4.524, 0.264, 22.171], [1.021, 6.952, 23.707], [6.276, 1.38, 21.889], [7.698, 1.234, 18.146], [2.704, 1.375, 19.297], [8.026, 1.697, 23.705], [2.821, 8.783, 19.579], [0.695, 8.338, 19.484], [2.734, 6.844, 18.968], [0.828, 5.417, 20.145], [1.025, 9.392, 23.643], [2.651, 4.649, 19.47], [8.026, 0.267, 22.172], [9.648, 2.724, 12.121], [4.782, 8.09, 19.495], [6.654, 8.848, 19.467], [2.776, 2.846, 23.281], [7.488, 1.341, 16.124], [10.311, 0.178, 14.693], [6.123, 10.336, 15.784], [2.664, 0.818, 13.009], [4.686, 7.482, 16.493], [1.546, 4.84, 11.409], [5.419, 10.149, 13.86], [8.645, 4.752, 11.637], [9.659, 6.341, 14.633], [9.805, 2.573, 14.653], [8.573, 8.238, 19.691], [1.967, 0.195, 15.23], [4.511, 2.949, 16.826], [7.643, 8.676, 15.766], [2.536, 1.812, 17.336], [5.75, 5.985, 14.387], [7.709, 2.424, 14.374]]}, "structure_after_r2SCAN": {"cell_angstrom": [10.5, 10.5, 29.0], "elements": "O O Si O Si O O O O O Si Si O O O O O O O Si O O Si O O O O O Si O O O O Si O Si O Si O O Si O O O Si O O O Si O Si Si Si Si Si O O O O O O O O O Si Si Si Si O Si O Si Hf O O O Hf Hf O O O O O O Hf Hf O O O O O O O O O O O O O O O Hf Hf O O Hf Hf O O Hf Hf O O O Hf O O Hf Hf Hf O Hf O O O O O Hf O O Hf Hf O Hf O O O O Hf Hf O O Hf Hf O Ca Sc Ca O Ca O Ca Ca O O O Ca O O O Sc", "tags": "00010011011110000011101100110101000001010110010010111111110011111000000011221221212122212111122122222211211112222122112211212112221121111212111211111111111111111", "positions_angstrom": [[3.497, 2.172, 6.388], [4.709, 10.22, 8.715], [0.591, 2.062, 8.75], [7.429, 2.582, 9.46], [2.102, 1.363, 6.398], [1.678, 7.81, 5.29], [0.728, 1.985, 10.346], [7.116, 4.195, 13.256], [9.574, 1.588, 8.406], [8.837, 0.701, 10.649], [6.051, 3.371, 9.228], [7.493, 7.491, 11.74], [5.501, 3.893, 10.619], [1.025, 2.388, 5.733], [9.637, 4.157, 6.481], [4.038, 8.484, 5.942], [7.383, 0.137, 8.357], [5.687, 0.768, 6.548], [4.71, 8.537, 10.639], [5.105, 5.262, 11.365], [10.259, 5.895, 10.376], [10.448, 8.305, 9.023], [4.544, 10.197, 10.388], [8.452, 6.771, 12.773], [1.365, 6.654, 7.671], [8.922, 6.267, 8.102], [8.22, 7.614, 10.275], [2.275, 7.782, 9.963], [2.509, 8.99, 6.048], [1.544, 2.965, 13.156], [2.26, 10.498, 5.523], [3.222, 0.263, 11.0], [4.19, 7.248, 8.319], [8.236, 1.189, 9.225], [9.948, 6.637, 5.755], [6.011, 10.142, 7.689], [7.526, 5.428, 6.061], [3.849, 7.435, 9.882], [5.747, 3.474, 6.463], [7.004, 8.875, 12.36], [4.978, 2.168, 7.002], [0.264, 0.424, 12.511], [4.502, 4.654, 12.731], [4.911, 2.234, 8.646], [9.001, 5.64, 6.61], [8.97, 10.101, 17.444], [5.216, 6.1, 6.423], [1.629, 1.094, 7.946], [5.686, 4.69, 13.899], [0.963, 3.523, 8.11], [2.408, 0.629, 16.512], [9.503, 7.003, 9.457], [6.364, 10.341, 12.681], [0.007, 3.291, 13.47], [8.678, 8.778, 16.55], [3.837, 5.97, 10.627], [2.162, 10.195, 17.872], [-0.126, 4.907, 13.309], [6.573, 4.87, 8.516], [2.074, 9.091, 7.601], [7.448, 0.855, 13.391], [5.844, 0.34, 11.197], [7.362, 5.822, 16.014], [6.338, 6.299, 11.384], [10.118, 1.365, 11.422], [6.244, 4.941, 6.909], [4.938, 7.596, 6.951], [1.471, 7.997, 8.596], [6.199, 8.6, 7.223], [1.042, 6.544, 6.072], [1.518, 5.007, 5.788], [0.704, 3.779, 6.508], [9.285, 10.322, 19.452], [3.31, 3.275, 19.699], [5.662, 7.035, 21.878], [9.162, 4.512, 21.689], [5.195, 3.908, 19.665], [7.412, 5.919, 22.171], [7.408, 9.798, 23.624], [6.039, 10.302, 17.846], [5.662, 4.51, 21.687], [5.233, 2.341, 18.393], [2.162, 7.034, 21.88], [7.28, 0.505, 20.01], [3.911, 5.92, 22.17], [0.41, 0.672, 22.156], [7.415, 7.36, 23.691], [0.61, 0.597, 20.062], [9.161, 1.791, 21.87], [7.248, 3.628, 19.122], [3.961, 0.846, 16.078], [5.315, 4.982, 17.951], [7.667, 6.028, 20.03], [3.909, 9.799, 23.628], [3.912, 7.359, 23.694], [0.791, 3.316, 19.465], [5.659, 9.763, 21.675], [3.91, 4.546, 23.64], [9.162, 7.037, 21.869], [3.91, 2.104, 23.685], [9.162, 9.766, 21.673], [5.662, 8.509, 23.261], [5.986, 7.315, 15.774], [3.995, 5.664, 20.072], [2.162, 9.76, 21.674], [9.364, 7.122, 19.41], [9.344, 3.746, 19.616], [2.771, 5.095, 17.63], [3.528, 0.473, 20.056], [0.411, 5.92, 22.169], [9.162, 8.507, 23.256], [0.412, 4.546, 23.641], [0.411, 2.103, 23.687], [8.806, 7.434, 17.481], [2.162, 8.509, 23.261], [2.161, 1.786, 21.869], [6.133, 7.366, 18.009], [3.997, 6.772, 18.125], [9.162, 3.253, 23.268], [5.661, 3.252, 23.267], [9.053, 1.879, 18.825], [7.274, 5.59, 17.98], [7.41, 4.545, 23.643], [9.268, 5.054, 18.167], [2.16, 4.51, 21.685], [5.475, 3.554, 15.005], [9.645, 8.573, 15.298], [3.91, 0.67, 22.155], [0.407, 7.358, 23.691], [5.661, 1.787, 21.872], [7.045, 1.624, 18.193], [2.142, 1.717, 19.236], [7.411, 2.104, 23.689], [2.227, 9.112, 19.578], [0.117, 8.689, 19.541], [2.142, 7.186, 18.913], [0.238, 5.777, 20.137], [0.41, 9.798, 23.627], [2.047, 4.999, 19.446], [7.411, 0.673, 22.155], [9.604, 2.793, 12.096], [4.194, 8.44, 19.442], [6.059, 9.209, 19.458], [2.161, 3.252, 23.265], [7.076, 1.621, 16.164], [9.952, 0.2, 14.582], [5.741, 10.634, 15.752], [2.514, 0.816, 13.03], [4.14, 7.584, 16.319], [1.482, 5.007, 11.598], [5.201, 10.184, 13.805], [8.574, 4.821, 11.632], [9.321, 6.367, 14.73], [9.581, 2.642, 14.644], [7.983, 8.633, 19.669], [1.559, 0.307, 15.208], [3.982, 3.323, 16.684], [7.162, 8.949, 15.812], [2.095, 2.081, 17.249], [5.594, 6.276, 14.181], [7.508, 2.567, 14.422]]}, "run_times": ["melt and quench of 2 cells with the learned potential PET-MAD, 64 runs (161 atoms): 2,062 to 7,058 s each on 4 vCPUs (AMD EPYC, Intel Xeon).", "r²SCAN relaxation, 128 runs (161 atoms): 92 to 856 s each on 16 vCPUs (AMD EPYC, Intel Xeon).", "HSE06 single point, 4 runs (161 atoms): 427 to 442 s each on 16 vCPUs (AMD EPYC)."]}